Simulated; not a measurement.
{"formula": "HfCoSb", "space_group": "F-43m", "property": "relaxed structure and ground state", "method": {"name": "vdW-DF2", "program": "VASP 6.6.1", "in_general": "The crystal is relaxed with density functional theory in VASP, a plane-wave PAW code, using vdW-DF2, a nonlocal van der Waals functional, with spin. DFT starts from a learned potential's guess (PET-MAD or PET-OMat) where that lies near the starting structure, and from the starting structure too where the guess goes far. A few collinear magnetic orders are tried wherever a moment survives, and the relaxation keeps the starting symmetry unless such an order lowers it. All this is at 0 K, for perfectly ordered crystals, without zero-point energy, spin–orbit coupling or a Hubbard U. VASP gives the energies, forces and stresses, and our own optimiser moves the atoms and the cell, with the stress corrected for the finite cutoff."}, "values": {"volume_Å3_per_atom": 19.98, "density_g_per_cm3": 9.95, "formation_energy_eV_per_atom": -0.507, "band_gap_eV": 1.03, "least_direct_gap_eV": 1.61, "magnetic_order": "none"}, "structure": {"cell": {"a": 6.213}, "sites": [["Hf", "4a", 0, 0, 0], ["Co", "4c", 0.25, 0.25, 0.25], ["Sb", "4b", 0.5, 0.5, 0.5]], "relaxed_in": "vdW-DF2", "starting_structure": "a calculated one from the Open Quantum Materials Database", "before_relaxation": {"space_group": "F-43m", "cell": {"a": 6.026}, "sites": [["Hf", "4a", 0, 0, 0], ["Co", "4c", 0.25, 0.25, 0.25], ["Sb", "4b", 0.5, 0.5, 0.5]]}}, "notes_on_the_results": {"notes": ["Relaxed HfCoSb: space group F-43m, 3 atoms in the primitive cell, 19.98 Å³ per atom, 9.95 g/cm³", "Neighbours: Hf has 4 Co at 2.69 Å and 6 Sb at 3.11 Å. Co has 4 Sb at 2.69 Å and 4 Hf at 2.69 Å. Sb has 4 Co at 2.69 Å and 6 Hf at 3.11 Å.", "Formation energy: −0.507 eV per atom, from hcp Hf (space group P6_3/mmc), ferromagnetic hcp Co (space group P6_3/mmc) and rhombohedral Sb (space group R-3m).", "Magnetism: no moments survive from a start with parallel spins.", "Band gap (vdW-DF2): 1.03 eV, indirect, from Γ to X. The least direct gap is 1.61 eV, at a point near k = (0.18, 0.06, 0). Here k is in the reciprocal axes of the conventional cell."]}, "run_times": {"this_calculation": ["The learned potential PET-OMat, first guess at the structure, which DFT may not use (3 atoms): 12 s on 4 vCPUs (AMD EPYC).", "VASP, vdW-DF2 single point, 2 runs (3 atoms): 20 s (5×5×5 k-mesh, spin-polarised, light settings) and 29 s (7×7×7 k-mesh) on 16 vCPUs (AMD EPYC).", "The learned potential PET-OMat, finite-difference Hessian to precondition DFT's relaxation (3 atoms): 11 s on 4 vCPUs (AMD EPYC).", "VASP, vdW-DF2 relaxation (3 atoms, 5×5×5 k-mesh, 5 steps): 87 s on 16 vCPUs (AMD EPYC).", "VASP, vdW-DF2 single point with band energies (3 atoms, 6×6×6 k-mesh, bands at 97 k-points): 68 s on 16 vCPUs (AMD EPYC).", "Together these used 56 vCPU-minutes."]}}